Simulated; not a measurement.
{"step": "Rh(cod)* → Rh(cyclo[CCH2CH2CHCHCH2CH2CH])* + H*", "abbreviations": {"cod": "1,5-cyclooctadiene, C8H12"}, "face": "Rh(100)", "about": "Part of a network of reactions for the thermal atomic layer deposition of Rh on itself. The slab was cut from the crystal at rev-vdW-DF2's lattice (a = 3.811 Å), and is 7.6 Å thick, with its lowest 60% of atoms held. In rev-vdW-DF2 its surface energy is 14% above that of the lowest face that was tried, (111). In rev-vdW-DF2's tests of this slab with Cl, CO and an adatom, a finer k-mesh than the energies' moved an energy of adsorption by up to 0.01 eV (0.6%), a wider cell (where the site was the same) by 0.007 eV (0.4%), and more held layers by 0.02 eV (1.1%), where the percentages are of those energies' mean size.", "method": "Plane-wave PAW DFT in our DFT code. rev-vdW-DF2 made the structures and vibrations, from starts that learned potentials proposed, and r²SCAN+rVV10, optB88-vdW and RPBE are single points on those structures. optB88-vdW is close kin to rev-vdW-DF2, so their agreement shows little, and RPBE has no dispersion, so it binds large fragments too weakly. A star marks what is adsorbed. Each fragment is alone in its cell on a clean face, where a film that grows is crowded and rough. Energies are electronic, with no zero-point energy unless they say so. The slab is Rh80, with its lowest 48 atoms held, in a cell of 1.16 nm² by 27.5 Å, with a dipole correction. Its k-mesh is 2×2 shifted for structures and 3×3 for energies, which are extrapolated from a Gaussian smearing of 0.2 eV. Each energy had a search for lower electronic states. rev-vdW-DF2's also tested for a magnet, and the other methods have spin only where it found one. Wavenumbers are with the slab held still, so by the reduced mass the stretch of a bond to one of its atoms is too low, by up to about half where that atom is much the lighter. Reactants and products are each at their lowest found, and apart, from runs that aren't among those timed here. Atoms count as bonded within 1.22 times the sum of their covalent radii plus 0.1 Å, and hollows of different stacking aren't told apart.", "search": "The learned potential PET-MAD began 18 scans and 40 guesses with the bonds half made, and refined the lowest, which it also tried at 24 other places. Another learned potential climbed from 32 copies of the lowest tops. DFT tried 4 of the lowest paths, and a lower one may exist. Moves between sites and conformers are taken to be faster than the step. One calculator jumped between all these structures, which is the likely cause of any warning on its trajectory's energy.", "known_errors": ["Against 15 barriers of small molecules on Ru, Rh, Ir and NiAl, derived from measurements (three are those of functionals that match molecular beams, one of them RPBE), the mean absolute error was 0.41 eV (46% of the mean size) in rev-vdW-DF2, 0.50 (55%) in r²SCAN+rVV10, 0.35 (39%) in optB88-vdW and 0.16 (18%) in RPBE. On average rev-vdW-DF2 put the 7 from the gas 0.56 eV (77%) too low, the 5 splittings on the surface 0.29 eV (31%) too low and the 3 recombinations 0.28 eV (22%) too high. In rev-vdW-DF2, 29 differences between them of over 0.2 eV (0.87 on average) were 58% off, and 86% had the right sign. So rev-vdW-DF2 missed our pass mark (0.2 eV and 25%, with differences under 50% off and 85% right in sign). RPBE met it. Trends between faces are barely tested. No measured case had a halogen, a precursor or a large ligand, or was on Mo or a silicide.", "In all 26 whole reactions that were checked against tabulated enthalpies (of metal halides, carbonyls and RuO₄), all four methods put the way from the gaseous precursor to the film too far uphill, by a mean 1.6 to 1.9 eV a molecule (47% to 57% of the mean size). Their spread doesn't show this error, and how it's shared among the steps is unknown.", "A random 162 steps were searched again on PET-MAD alone, about three times as hard and from another seed. In rev-vdW-DF2 its top was over 0.1 eV lower (about 14% of a typical barrier) in 24, and that much higher in 11. Only 10 of the lower ones were converged saddles that lead to the products, and those were at most 0.5 eV lower.", "As a test of the program alone, VASP made r²SCAN+rVV10 single points on the same structures for 1099 steps of smaller fragments without spin. Its barriers differed from our DFT code's by a mean 0.004 eV (0.6% of their mean size), and by at most 0.03."], "outcome": "The top is a saddle that was converged on DFT's forces, with a negative curvature along its mode. DFT relaxations from its two sides gave the structures before and after it. Those could stop at 0.05 eV/Å, so either may be a shelf and no true minimum.", "top_above_the_reactants_eV": {"rev-vdW-DF2": 0.39, "r²SCAN+rVV10": 0.24, "optB88-vdW": 0.59, "RPBE": 0.97, "range": "0.73 eV, 133% of their mean size (0.35 eV without RPBE)"}, "reaction_energy_eV": {"rev-vdW-DF2": -0.18, "r²SCAN+rVV10": -0.38, "optB88-vdW": 0.01, "RPBE": 0.41, "range": "0.79 eV, 322% of their mean size (0.39 eV without RPBE)", "signs": "differ, but only by RPBE's"}, "rates": {"about": "By transition-state theory, at kT/h over the highest in free energy of the top and the two sides, with no tunnelling, diffusion or count of equivalent paths. Where two fragments meet, a constant is per site, and is to be multiplied by both coverages. The adsorbate's atoms vibrate harmonically on a rigid slab, with imaginary modes and those under 50 cm⁻¹ raised to that, which understates the entropy of what is loosely bound.", "°C": [200, 300, 400], "forward": {"rev-vdW-DF2_zero_point_change_to_the_top_eV": -0.23, "rev-vdW-DF2_prefactor_over_the_top_at_300_°C_per_s": "4.5e+11", "log10_rate_constant_per_s": {"rev-vdW-DF2": [10.0, 10.3, 10.5], "r²SCAN+rVV10": [11.6, 11.6, 11.7], "optB88-vdW": [7.9, 8.6, 9.1], "RPBE": [3.8, 5.2, 6.2], "range": [7.8, 6.4, 5.5], "range_without_RPBE": [3.7, 3.0, 2.6]}}, "backward": {"rev-vdW-DF2_zero_point_change_to_the_top_eV": 0.0, "rev-vdW-DF2_prefactor_over_the_top_at_300_°C_per_s": "4.1e+12", "log10_rate_constant_per_s": {"rev-vdW-DF2": [6.6, 7.6, 8.4], "r²SCAN+rVV10": [6.0, 7.2, 8.0], "optB88-vdW": [6.4, 7.5, 8.3], "RPBE": [6.7, 7.7, 8.5], "range": [0.7, 0.5, 0.5], "range_without_RPBE": [0.6, 0.4, 0.4]}}}, "in_rev-vdW-DF2": {"apart": {"Rh(cod)*": "Rh to 4 Rh", "Rh(cyclo[CCH2CH2CHCHCH2CH2CH])*": "Rh to 4 Rh; C to 1 Rh; C to 2 Rh; H to 1 Rh", "H*": "H to 2 Rh"}, "along_the_path": {"before": {"eV_against_the_top_on_the_structures_mesh": -0.08, "parting_C2–H3_Å": 1.15, "bonded": "Rh to 4 Rh; C to 1 Rh; H to 1 Rh"}, "top": {"eV_against_the_top_on_the_structures_mesh": 0.0, "parting_C2–H3_Å": 1.44, "bonded": "Rh to 4 Rh; C to 1 Rh; H to 2 Rh; C to 2 Rh; H to 1 Rh"}, "after": {"eV_against_the_top_on_the_structures_mesh": -0.48, "parting_C2–H3_Å": 2.87, "bonded": "Rh to 4 Rh; C to 1 Rh; H to 3 Rh; C to 2 Rh; H to 1 Rh"}}, "at_the_top": {"bonds_to_the_slab_Å": {"Rh1–Rh(s)": [2.51, 2.62, 2.62, 2.71], "C2–Rh(s)": [2.19], "H3–Rh(s)": [1.75, 1.92], "C4–Rh(s)": [2.11, 2.46], "H5–Rh(s)": [1.87]}, "own_bonds_Å": {"Rh1–C2": 2.04, "C2–C4": 1.5, "C4–H5": 1.18, "C4–C6": 1.53, "C6–C9": 1.54, "Rh1–C12": 2.19, "C9–C12": 1.51, "Rh1–C14": 2.14, "C12–C14": 1.41, "C14–C16": 1.52, "C2–C19": 1.54, "C16–C19": 1.55}, "bader_charge_e": -0.06, "bader_charges_e": {"Rh1": 0.21, "C2": -0.18, "C4": -0.14, "C6": 0.05, "C9": 0.04, "C12": -0.09, "C14": -0.1, "C16": 0.05, "C19": 0.05}, "work_function_eV": {"clean": 5.37, "with_it": 4.28}, "d_band_centre_of_the_bonded_atoms_when_clean_eV": -1.69, "largest_move_of_a_slab_atom_Å": 0.17, "wavenumbers_cm-1": "485i 68 84 107 136 144 182 207 211 237 292 314 339 375 424 478 531 587 631 656 724 752 773 783 840 844 863 924 937 967 981 1012 1025 1065 1100 1157 1170 1179 1198 1219 1254 1277 1292 1315 1326 1350 1379 1389 1415 1420 1449 1456 2104 2839 2891 2898 2910 2944 2956 2973 2993 3007 3023", "structure_Å": "Rh1 0.00 0.00 1.80; C2 -1.99 0.34 2.06; H3 -2.88 1.19 1.30; C4 -2.62 -1.00 1.85; H5 -3.78 -0.82 1.76; C6 -2.48 -2.04 2.97; H7 -2.94 -1.62 3.88; H8 -3.09 -2.91 2.70; C9 -1.05 -2.53 3.27; H10 -1.08 -3.12 4.20; H11 -0.77 -3.25 2.47; C12 0.06 -1.52 3.37; H13 1.06 -1.96 3.30; C14 -0.02 -0.22 3.92; H15 0.93 0.23 4.24; C16 -1.28 0.41 4.50; H17 -1.86 -0.34 5.05; H18 -0.99 1.18 5.24; C19 -2.14 1.08 3.40; H20 -1.81 2.12 3.25; H21 -3.21 1.12 3.70; Rh(s) -1.53 -1.47 0.11; Rh(s) -1.56 1.33 0.16; Rh(s) 1.21 -1.47 0.01; Rh(s) 1.22 1.29 0.03; Rh(s) -4.28 1.32 -0.01; Rh(s) -4.25 -1.43 0.05"}}, "run_times": ["a search for a fragment's poses with the learned potential PET-MAD (101 atoms): 1,356 s on 16 vCPUs (Intel Xeon).", "a search for a step's saddles with the learned potential PET-MAD (101 atoms): 960 s on 16 vCPUs (AMD EPYC).", "rev-vdW-DF2 search for a saddle and its ends in our DFT code, with the learned potential PET-MAD choosing the steps, 2 runs (101 atoms): 1,009 to 1,170 s each on 16 vCPUs (AMD EPYC).", "rev-vdW-DF2 relaxation of a slab in our DFT code (80 atoms): 67 s on 16 vCPUs (Intel Xeon).", "rev-vdW-DF2 single point on a slab in our DFT code, with a search for lower electronic states, 3 runs (80 to 101 atoms): 27 to 740 s each on 16 vCPUs (AMD EPYC).", "r²SCAN+rVV10 single point on a slab in our DFT code, with a search for lower electronic states, 2 runs (80 to 101 atoms): 194 to 372 s each on 16 vCPUs (AMD EPYC, Intel Xeon).", "optB88-vdW single point on a slab in our DFT code, with a search for lower electronic states, 2 runs (80 to 101 atoms): 53 to 92 s each on 16 vCPUs (AMD EPYC).", "RPBE single point on a slab in our DFT code, with a search for lower electronic states, 2 runs (80 to 101 atoms): 58 to 59 s each on 16 vCPUs (AMD EPYC).", "searches for saddles and their ends with a learned potential, and not DFT (101 atoms): 20 s on one shared H100.", "rev-vdW-DF2 force constants of an adsorbate by finite differences in our DFT code, 4 runs (101 atoms): 636 to 1,063 s each on 16 vCPUs (AMD EPYC)."]}